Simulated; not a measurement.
{"formula": "MgGaF5", "space_group": "C222_1", "property": "point defect", "of": {"defect": "interstitial F"}, "method": {"name": "r²SCAN supercell at one k-point, searched from several starting structures in PBEsol, relaxed in VASP, given its energies by single points in our DFT code, corrected for its size, and set against HSE06's band edges", "program": "VASP 6.6.1 for the supercells' structures, with our DFT code for their energies, our DFT code for the band edges and the permittivity, and pydefect 0.10.1 for the correction", "known_error": "This sort of defect wasn't checked systematically, but donors' levels deeper than 0.1 eV were 0.4 eV from measured ones on average, and anion vacancies' 0.6 eV; formation energies were 0.5 eV off for Schottky and Frenkel pairs, nearly all in halides, and a like calculation of neutral oxygen vacancies was 0.8 eV off. All those tests but the oxygen vacancies' had VASP's energies for the supercells, and not our DFT code's. The cells weren't relaxed again in our DFT code, which would usually change the energies only slightly. A capture's relaxation and emission peak are more sensitive to that."}, "notes": ["Charges from +1 to −1 were calculated, in a supercell of 84 atoms whose images lie 10.0 Å apart. There, at one mean-value k-point, away from Γ, VASP relaxed eleven defect structures with PBEsol, and then, with r²SCAN, the best at each charge that the defect held. A relaxation stops, often at its first step in the second functional, once it is predicted to gain under 4 meV more in the first or 8 meV in the second, and that gain is counted. One that runs out of steps may have up to 50 meV left. The size correction (after Kumagai and Oba) uses a static permittivity of 5.5 to 6.5 by axis.", "The remaining notes are on the crystal's structure and ground state.", "The gap of a halide in r²SCAN is typically 25 to 35% too narrow, by our tests."], "caution": "Some of these results are doubtful; see the notes after them.", "structure": {"cell": {"a": 4.744, "b": 14.141, "c": 4.575}, "sites": [["Mg", "4b", 0, 0.1887, 0.25], ["Ga", "4b", 0, 0.4083, 0.25], ["F", "4a", 0.6626, 0, 0], ["F", "8c", 0.1716, 0.3026, 0.0338], ["F", "8c", 0.1953, 0.1018, 0.9973]], "relaxed_in": "r²SCAN", "starting_structure": "a calculated one, made by putting other elements into a structure from the Materials Project or the Crystallography Open Database and relaxing it with the learned potential PET-OMat"}, "values": {"host_band_gap_eV": 8.34, "stable_charges": [1, 0, -1], "transition_levels": [{"charges": "+1/0", "above_valence_band_eV": 1.81, "below_conduction_band_eV": 6.53}, {"charges": "0/-1", "above_valence_band_eV": 3.24, "below_conduction_band_eV": 5.1}], "formation_energy_with_fermi_level_at_valence_band_top_eV": {"+1": 1.0, "0": 2.81, "-1": 6.04}, "formation_energy_with_fermi_level_in_mid_gap_eV": 1.88, "growth_for_these_energies": {"favours_the_defect": "most", "chemical_potentials_from_elements_at_0_K_eV": {"F": -1.09}, "in_equilibrium_with": ["the phases into which the crystal would decompose, in its place", "F₂ gas at 1000 K and 1 bar"]}, "opposite_growth": {"chemical_potentials_from_elements_at_0_K_eV": {"F": -3.87}, "in_equilibrium_with": ["the phases into which the crystal would decompose, in its place", "elemental Ga", "solid GaF₃ from the Materials Project"], "adds_to_formation_energy_eV": 2.78}, "unpaired_electrons": {"+1": 0, "0": 1, "-1": 0}, "capture_of_a_carrier": {"charge_before": 0, "captures": "electron", "zero_phonon_line_eV": 5.1, "relaxation_energy_eV": null, "mean_phonon_energy_meV": null, "huang_rhys_factor": null, "classical_barrier_to_nonradiative_capture_eV": null, "emission_peak_if_radiative_eV": null, "emission_width_at_300_K_eV": null}}, "ground_state": {"method": "r²SCAN", "program": "our DFT code", "energy_above_hull_meV_per_atom": 17, "magnetic_order": "none"}, "notes_on_the_results": {"notes": ["Aligned by the mean electrostatic potential, HSE06's valence-band top lies 1.14 eV below r²SCAN's, and its conduction-band bottom 0.41 eV above r²SCAN's, whose gap is 6.79 eV with the supercell's settings. Unless it is said below, a deep level stays put while those edges move, so its depth changes by that edge's shift.", "The formation energies and levels are from single points in our DFT code with r²SCAN, at the same k-point, on the structures that VASP relaxed: the perfect cell's and the defect's at charges of +1, 0 and −1. The elements' energies are our DFT code's too, as the chemical potentials are. The structures, the spins, the orbitals that decide which states count and the relaxation that follows a capture are VASP's. So are r²SCAN's own gap and band edges above, and the energy by which the perfect crystal traps a carrier, which therefore compares only roughly with the energies here.", "At a charge of −1, it has 2 Ga at 1.97 to 2.14 Å, 3 F at 2.18 to 2.33 Å and 1 Mg at 2.27 Å, and one F atom has moved 1.1 Å away from it. At a charge of 0, with one unpaired electron and 64% of the atoms' spin on one F, it has 2 F at 1.91 to 2.05 Å and 1 Mg at 2.09 Å, and one F atom has moved 0.8 Å away from it. At a charge of +1, it has 2 F at 1.64 to 1.73 Å.", "These energies put the crystal 17 meV per atom above its competing phases of other formulas, which is within the functional's error, so it is taken as level with them, which narrows the chemical potentials' range or fixes them. From its element at 0 K, whatever else that would form, it costs 1.09 eV less.", "At a charge of 0 the defect can capture an electron from the conduction-band bottom, which frees 5.10 eV. The energy that the atoms then give to phonons is too sensitive to the small forces that were left on the initial structure, so it isn't given, and nor is what follows from it. Any error in HSE06's gap passes into these energies. The electron is taken from its band's edge, though by this method it first traps itself in this crystal, by 0.63 eV, which would lower the zero-phonon line by as much.", "F₂ is taken as no richer than at 1000 K and 1 bar, and all else is at 0 K. With the Fermi level less than 2.29 eV below the conduction-band bottom its energy is below zero, so it would form until it had pushed the Fermi level back.", "By this method, the last hole at a charge of +1 is bound hardly more deeply, if at all, than one that traps itself in the perfect crystal, which gains 1.87 eV with its self-interaction avoided. So it may belong or pass to the host, and that charge may not be stable. Each charge's spin was chosen at a k-point that splits degenerate levels, and in PBEsol unless another came close there, so a higher one may be the true one. Only its likeliest places were calculated, so a lower one may have been missed. Only the nearest neighbours are listed, so longer bonds may be left out. HSE06 often makes so wide a gap too narrow, by a few tenths of an eV or, in the widest, by over 2 eV, so levels may lie further from one edge or both than is given, and one just inside the true gap may be missed. The edges' error also passes into the formation energies of charged states, and of those with a shallow or localised carrier."]}, "run_times": {"this_property": ["Our DFT code, r²SCAN single point (14 atoms, 75 k-points): 11 s on 4 vCPUs (Intel Xeon).", "Our DFT code, HSE06 single point (14 atoms, 36 k-points): 16 s on 16 vCPUs (AMD EPYC).", "Our DFT code, r²SCAN single point with band energies (14 atoms, 144 k-points, bands at 4 k-points): 12 s on 4 vCPUs (AMD EPYC).", "Our DFT code, r²SCAN DFPT Γ-point phonons, permittivity and Born charges with their ground state (14 atoms, 75 k-points, further k-points of its own for the field's response): 27 s on 16 vCPUs (AMD EPYC).", "pydefect, finite-size charge corrections, 14 runs: 2 to 4 s each on 4 vCPUs (AMD EPYC), summing to 38 s.", "Our DFT code, r²SCAN single point, 4 runs (1 k-point): from 20 s (84 atoms) to 57 s (85 atoms, spin-polarised) on 4 vCPUs (Intel Xeon), summing to 2.3 min.", "Its runs, timed or not, include those on the perfect crystal, and any on an element, but not those behind its hull of competing phases."]}}